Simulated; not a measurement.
{"formula": "CuPdZr2F11", "space_group": "C2/m", "property": "magnetic moments under pressure", "method": {"name": "r²SCAN, from cells of slightly less and more volume with the shape and atoms relaxed, at 0 K", "program": "dft", "known_error": "In our tests of r²SCAN on three strongly magnetic metals, the net moment's fall with pressure was within 12% of the measured one in two of them, but three times too small in YFe₂, and in 29 crystals whose d ln m/d ln V was 1 or more, another meta-GGA found no magnetic order in half, and typically differed by a factor of two in the rest."}, "notes": ["The remaining notes are on the crystal's structure and ground state.", "Without a U, r²SCAN can turn an insulating oxide or halide with moments into a metal.", "r²SCAN can give a metal moments that are too large, or that the real one lacks, and can choose the wrong order."], "caution": "Some of these results are doubtful; see the notes after them.", "values": {"log_moment_slope_with_log_volume": null, "hydrostatic_bulk_modulus_GPa": null}, "structure": {"cell": {"a": 9.119, "b": 6.835, "c": 7.897, "beta": 116.16}, "sites": [["Cu", "2a", 0, 0, 0], ["Pd", "2c", 0, 0, 0.5], ["Zr", "4i", 0.4856, 0, 0.2251], ["F", "2d", 0, 0.5, 0.5], ["F", "4g", 0, 0.3306, 0], ["F", "4i", 0.2384, 0, 0.0981], ["F", "4i", 0.2737, 0, 0.6495], ["F", "8j", -0.0181, 0.2114, 0.2844]], "relaxed_in": "r²SCAN", "starting_structure": "a calculated one from the Open Quantum Materials Database"}, "ground_state": {"method": "r²SCAN", "program": "dft", "energy_above_hull_meV_per_atom": 99, "magnetic_order": "ferromagnetic", "kind_of_order_is_decided_in_this_method": false}, "notes_on_the_results": {"notes": ["Under pressure the cell has a strain that costs next to nothing, so no slope is given.", "Its elastic constants didn't settle whether the structure is mechanically stable, and these results are for it with its symmetry kept.", "The remaining notes are on the crystal's structure and ground state.", "The magnetic order is undecided, since the lowest states are too close to rank with confidence.", "The ground state's Fermi level lies about 0.2 eV above a gap of about 0.7 eV, with 1 electron between them for every 15 atoms, and about 0.6 eV below a gap of about 1.6 eV, with 2 holes between them for every 15 atoms."]}, "run_times": {"this_property": ["r²SCAN relaxation in a fixed cell, 7 runs (30 atoms, 240 k-points, spin-polarised): from 3.7 min (6 steps) to 8.2 min (10 steps) on 16 vCPUs, summing to 40 min."]}}